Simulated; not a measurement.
{"formula": "Ag2Cu2F7", "space_group": "C2/m", "property": "relaxed structure and formation energy", "method": {"name": "r²SCAN", "program": "dft", "known_error": "On oxides and halides in our tests, it missed measured formation enthalpies by 0.07 eV per atom and volumes by 1% on average. Its competing phases and elements may have used any of our builds. Put on one zero, their energies agreed within 0.13 meV per atom in nine of ten, but about one magnetic run in fifty ended in another state."}, "notes": ["DFT took every step of the relaxation. No distortion of lower symmetry was looked for, except any that an order of spins or orbitals brings, so the crystal may be unstable against one.", "The hull is built from a list of measured and predicted phases of these elements, in the same method. Most of those were relaxed by a learned potential and then loosely by DFT, which in a few left the potential's cell as it was.", "In our tests the cohesive energies of 22 transition metals missed by 0.4 eV per atom on average, and a compound carries its elements' errors in proportion.", "A label such as F1 counts that element's sites, in the structure's order.", "The formation energy is relative to fcc Ag, fcc Cu and F₂ molecules.", "Without a U, r²SCAN can turn an insulating oxide or halide with moments into a metal.", "r²SCAN can give a metal moments that are too large, or that the real one lacks, and can choose the wrong order."], "caution": "Some of these results are doubtful; see the notes after them.", "values": {"formation_energy_eV_per_atom": -1.466, "energy_above_hull_meV_per_atom": 124, "cohesive_energy_eV_per_atom": 3.26, "band_gap_eV": 0.0, "states_at_fermi_level_per_eV_per_atom": 0.26, "unenhanced_sommerfeld_coefficient_mJ_per_K2_per_mol_of_atoms": 0.62, "density_g_per_cm3": 4.86, "volume_Å3_per_atom": 14.78, "magnetic_order": "antiferromagnetic", "kind_of_order_is_decided_in_this_method": true, "net_moment_μB_per_formula_unit": 0.0, "dimensions_of_bonding": 3, "is_polar": false, "nearest_neighbours_Å": {"Cu–F": 1.85, "Ag–F": 2.21}, "neighbours": {"Ag": "6 F (2 at 2.21, 2 at 2.32 and 2 at 2.63 Å)", "Cu": "5 F (4 at 1.85 to 1.92 and 1 at 2.28 Å)", "F1": "2 Cu at 1.87 Å (180° apart)", "F2": "2 Cu at 1.92 and 2.28 Å and 2 Ag at 2.32 Å", "F3": "1 Cu at 1.85 Å and 2 Ag at 2.21 and 2.63 Å"}, "shortest_distances_of_other_pairs_Å": {"Cu–Cu": 3.24, "Ag–Cu": 3.4, "Ag–Ag": 3.41}, "lowest_mixture_of_other_formulas": [{"formula": "Ag3CuF6", "space_group": "P2_1/c", "share_of_atoms": 0.455, "formation_energy_eV_per_atom": -1.444, "structure_is_from": "OQMD"}, {"formula": "CuF2", "space_group": "P2_1/c", "share_of_atoms": 0.364, "formation_energy_eV_per_atom": -1.833, "structure_is_from": "the Materials Project"}, {"formula": "Ag3CuF8", "space_group": "R-3m", "share_of_atoms": 0.182, "formation_energy_eV_per_atom": -1.467, "structure_is_by_analogy": true}], "energy_above_that_mixture_meV_per_atom": 124, "lower_form_from_a_second_start": {"space_group": "P-1", "cell": {"a": 3.961, "b": 6.124, "c": 6.289, "alpha": 70.35, "beta": 82.56, "gamma": 87.24}, "sites": [["Ag", "2i", 0.2779, 0.5494, 0.2273], ["Cu", "2i", 0.2067, 0.9931, 0.705], ["F", "1a", 0, 0, 0], ["F", "2i", 0.2249, 0.3174, 0.6121], ["F", "2i", 0.2307, 0.6685, 0.8293], ["F", "2i", 0.2794, 0.0036, 0.3716]]}}, "structure": {"cell": {"a": 6.115, "b": 10.713, "c": 5.264, "beta": 109.4}, "sites": [["Ag", "4g", 0, 0.3201, 0], ["Cu", "4i", 0.2248, 0, 0.3319], ["F", "2c", 0, 0, 0.5], ["F", "4i", 0.4939, 0, 0.753], ["F", "8j", 0.2003, 0.1693, 0.2596]], "relaxed_in": "r²SCAN", "before_relaxation": {"source": "a calculated one from the Alexandria database", "space_group": "C2/m", "cell": {"a": 6.261, "b": 10.799, "c": 5.373, "beta": 104.39}, "sites": [["Ag", "4g", 0, 0.3139, 0], ["Cu", "4i", 0.2346, 0, 0.3411], ["F", "2c", 0, 0, 0.5], ["F", "4i", 0.4881, 0, 0.7473], ["F", "8j", 0.2051, 0.1682, 0.2586]]}}, "notes_on_the_results": {"notes": ["The states at the Fermi level are averaged over about 0.1 eV. Its bands overlap so little that this average may be what gives it most of them, so they and the Sommerfeld coefficient are only rough.", "Through its 6 F, Ag shares edges with 3 Ag and 2 Cu, and corners with 4 Cu. Through its 5 F, Cu shares edges with 2 Ag and 1 Cu, and corners with 4 Ag and 1 Cu (Cu–F–Cu 180°).", "Started from a learned potential's guess instead, DFT relaxes the crystal into another form, with space group P-1 and 12.95 Å³ per atom, which is 85 meV per atom lower. That form is antiferromagnetic, with moments of up to 0.90 μB within atomic spheres.", "Neighbours in that form: Ag has 7 F at 2.35 to 2.89 Å [2 more F at 3.16 to 3.20 Å]. Cu has 6 F at 1.87 to 2.06 Å [CuF₆ octahedron, angles 76 to 121°]. F1 has 2 Cu at 1.94 Å (180° apart) and 2 Ag at 2.89 Å. F2 has 1 Cu at 1.87 Å and 3 Ag (2 at 2.35 and 1 at 2.61 Å). F3 has 1 Cu at 1.88 Å and 3 Ag (1 at 2.36, 1 at 2.39 and 1 at 2.59 Å). F4 has 3 Cu (1 at 2.03, 1 at 2.04 and 1 at 2.06 Å). The shortest Cu–Cu distance is 3.20 Å, Ag–Ag 3.38 Å and Ag–Cu 3.43 Å.", "The other values and the later notes are of the crystal, and not of that form.", "Another structure of this formula, one from Alexandria in space group Fd-3m, lies 123 meV per atom below the crystal. That structure has a formation energy of −1.589 eV per atom and 12.7 Å³ per atom, and is listed with 22 atoms in its primitive cell. On its own mesh of k-points, that structure's gap is zero in r²SCAN (a full calculation may find another magnetic order, and a gap that differs by about 1 eV).", "It has no gap, as the valence and conduction bands overlap, by at least 0.13 eV."]}, "run_times": {"relaxation_and_ground_state": ["The learned potential PET-MAD, first guess at the structure, which DFT may not use (11 atoms): 11 s on 4 vCPUs (AMD EPYC).", "r²SCAN single point, 4 runs (11 atoms): from 10 s (216 k-points, light settings) to 12 s (60 k-points, spin-polarised) on 4 vCPUs (AMD EPYC), summing to 45 s.", "r²SCAN single point, 69 runs (spin-polarised): from 7 s (11 atoms, 240 k-points, light settings) to 68 s (22 atoms, 324 k-points) on 16 vCPUs (AMD EPYC), summing to 20 min.", "r²SCAN relaxation, 18 runs (spin-polarised): from 8 s (11 atoms, 96 k-points, 2 steps) to 2.0 min (22 atoms, 144 k-points, 20 steps) on 16 vCPUs (AMD EPYC), summing to 13 min.", "r²SCAN single point with band energies, 2 runs (22 atoms, 320 k-points, spin-polarised): 35 s (bands at 30 k-points) and 64 s (bands at 224 k-points) on 16 vCPUs (AMD EPYC).", "Together these used 9.4 vCPU-hours."]}}